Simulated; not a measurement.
{"formula": "Y2CdF8", "space_group": "C2/m", "property": "band gap", "method": {"name": "HSE06, without phonons or spin–orbit coupling, but for the values that name the coupling", "program": "dft"}, "notes": ["Coordinates of k are in the reciprocal axes of the conventional cell."], "values": {"band_gap_eV": 7.48, "gap_type": "indirect", "valence_top_at": "zone-boundary point k = (1, 0, −0.5)", "conduction_bottom_at": "Γ", "least_direct_gap_eV": 7.58, "least_direct_gap_at": "Γ", "band_gap_with_spin_orbit_eV": 7.47}, "structure": {"cell": {"a": 14.285, "b": 3.646, "c": 5.433, "beta": 109.66}, "sites": [["Y", "4i", 0.3242, 0, 0.3155], ["Cd", "2a", 0, 0, 0], ["F", "4i", 0.0965, 0, 0.4481], ["F", "4i", 0.1786, 0, 0.9625], ["F", "4i", 0.2843, 0, 0.6761], ["F", "4i", 0.4601, 0, 0.1937]], "relaxed_in": "r²SCAN", "starting_structure": "a calculated one from the Alexandria database"}, "ground_state": {"method": "r²SCAN", "program": "dft", "energy_above_hull_meV_per_atom": 30, "band_gap_eV": 6.05, "magnetic_order": "none"}, "notes_on_the_results": {"notes": ["The gap with spin–orbit coupling is HSE06's, less the 0.01 eV that the coupling takes from the gap in r²SCAN on this structure."], "on_the_method": {"known_error": "In our tests on 19 halides to which it gave over 6 eV, HSE06 was 2 eV narrower than the measured gap on average."}}, "run_times": {"this_property": ["HSE06 single point with band energies (11 atoms, 48 k-points, bands at 4 k-points): 24 s on 16 vCPUs (Intel Xeon).", "r²SCAN+SOC single point with band energies (11 atoms, 80 k-points, with a search for the band edges over many further k-points): 14 s on 16 vCPUs (Intel Xeon).", "Together these used 10 vCPU-minutes.", "Of these, the runs added for a study of the band edges with spin–orbit coupling (methods run: r²SCAN+SOC) used 3.7 vCPU-minutes.", "A calculation may also rest on runs that weren't added for it."]}}